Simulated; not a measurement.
{"formula": "SiP2", "space_group": "Pbam", "property": "point defect", "of": {"defect": "As on P's site", "site": ["P", "4h", 0.1109, 0.6145, 0.5]}, "method": {"name": "HSE06 supercell at one k-point, with the atoms held where r²SCAN+rVV10 left them after a search in PBEsol, and corrected for its size", "program": "VASP 6.6.1, with our DFT code for the band gap and the permittivities, and pydefect 0.10.1 for the correction", "known_error": "This sort of defect wasn't checked systematically, but donors' levels deeper than 0.1 eV were 0.3 eV from measured ones on average, and anion vacancies' 0.5 eV."}, "notes": ["Charges from +2 to −2 were calculated, in a supercell of 72 atoms whose images lie 9.9 Å apart. There, at one mean-value k-point, away from Γ, VASP relaxed 15 defect structures with PBEsol, and then, with r²SCAN+rVV10, the best at each charge that the defect held. A relaxation stops, often at its first step in the second functional, once it is predicted to gain under 4 meV more in the first or 8 meV in the second, and that gain is counted. One that runs out of steps may have up to 50 meV left. The size correction (after Kumagai and Oba) uses a static permittivity of 7.4 to 10.9 by axis. Of three sites it is on the one that is lowest at a charge of 0, by 0.24 and 0.25 eV in PBEsol. Its other charges were started only there, and on another site its levels may differ. Of the four sites that P has, only three were calculated.", "VASP then ran HSE06 on one of the defect's structures and on the perfect cell, with the atoms held. Those are the states that were stable in r²SCAN or might become so, and the hybrid hasn't tested any other charge. The valence-band top is the perfect cell's highest level, moved by r²SCAN's step from its k-point to the true top, and the gap of 1.9 eV is HSE06's by our DFT code.", "An electron that might trap itself beside it wasn't sought. Only the nearest neighbours are listed, so longer bonds may be left out.", "The remaining notes are on the crystal's structure and ground state.", "The gap in r²SCAN+rVV10 is typically 20 to 30% too narrow, by our tests."], "structure": {"cell": {"a": 9.917, "b": 14.535, "c": 3.439}, "sites": [["Si", "4g", 0.093, 0.1505, 0], ["Si", "4h", 0.1895, 0.7661, 0.5], ["P", "4g", 0.1709, 0.2959, 0], ["P", "4g", 0.2277, 0.5529, 0], ["P", "4h", 0.0422, 0.8849, 0.5], ["P", "4h", 0.1109, 0.6145, 0.5]], "relaxed_in": "r²SCAN+rVV10", "starting_structure": "a calculated one from the Materials Project"}, "values": {"host_band_gap_eV": 1.88, "stable_charges": [0], "transition_levels": []}, "ground_state": {"method": "r²SCAN+rVV10", "program": "our DFT code", "energy_above_hull_meV_per_atom": 23, "magnetic_order": "none"}, "notes_on_the_results": {"notes": ["The defect is neutral at every Fermi level, with no level found in the gap. No positive state was found to be stable in the gap. No negative state was found to be stable in the gap.", "Counting from the valence-band top, the study from r²SCAN+rVV10's energies, in the same gap, has no level in the gap.", "At a charge of 0, it has 2 P at 2.38 Å and 1 Si at 2.46 Å, where P had 2 P at 2.26 Å and 1 Si at 2.34 Å.", "The remaining notes are on the crystal's structure and ground state.", "The crystal lies 23 meV per atom above another structure of this formula, a measured one (COD 8104412) in space group Pa-3, whose strongest bonds, judged by their lengths, form a three-dimensional network."]}, "run_times": {"this_property": ["Our DFT code, r²SCAN single point (24 atoms, 20 k-points): 10 s on 4 vCPUs (AMD EPYC).", "Our DFT code, r²SCAN single point (24 atoms, 84 k-points): 7 s on 16 vCPUs (AMD EPYC).", "Our DFT code, r²SCAN single point with band energies, 2 runs (24 atoms, 20 k-points): 8 s (bands at 24 k-points) and 10 s (bands at 43 k-points) on 16 vCPUs (AMD EPYC).", "Our DFT code, r²SCAN single point with band energies, 2 runs (24 atoms): 11 s (20 k-points, bands at 7 k-points) and 17 s (42 k-points, bands at 4 k-points) on 4 vCPUs.", "Our DFT code, HSE06 single point with band energies (24 atoms, 32 k-points, bands at 4 k-points): 3.3 min on 32 vCPUs (Intel Xeon).", "Our DFT code, r²SCAN DFPT Γ-point phonons, permittivity and Born charges with their ground state (24 atoms, 60 k-points, further k-points of its own for the field's response): 89 s on 16 vCPUs (AMD EPYC).", "pydefect, finite-size charge corrections, 11 runs: 2 s each on 4 vCPUs (AMD EPYC), summing to 22 s.", "Its runs, timed or not, include those on the perfect crystal, and the semilocal search for the defect's structures."]}}